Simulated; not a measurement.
{"title": "AsH₂C(CH₃)₃(g) → AsHC(CH₃)₃* + H*, at two neighbouring top atoms (bare Si and bare Si) on otherwise H-covered Si(111)", "sort": "dissociative adsorption", "process": "epitaxy on Si from the vapour, or its doping, pretreatment or contamination", "equation": "AsH₂C(CH₃)₃(g) → AsHC(CH₃)₃* + H*", "surface": "H-covered Si(111): unreconstructed. Each dangling bond bears H, except at the reacting site. The site is two neighbouring top atoms (Si and Si), which are bare. What it costs to uncover a site isn't counted. In the equation, * marks a group on the surface.", "molecules": ["tert-butylarsine"], "series": [{"series": "dissociative adsorption, as the face changes (reaction: AsH₂C(CH₃)₃(g) → AsHC(CH₃)₃* + H*; crystal: Si; cover of the other sites: H)", "what_changes": "the face", "here": "(111), at two neighbouring top atoms (bare Si and bare Si)"}, {"series": "dissociative adsorption, as the reaction changes (crystal: Si; face: (111); cover of the other sites: H; at two neighbouring top atoms (bare Si and bare Si))", "what_changes": "the reaction", "here": "AsH₂C(CH₃)₃(g) → AsHC(CH₃)₃* + H*"}], "method": {"slab": "The slab has 8 atomic layers, and was built at the bulk's r²SCAN+rVV10 lattice constants. Its lowest two layers are held, as is the underside's ending of H. The top's reconstruction and cover were chosen, and weren't tested against others. For this record DFT relaxed all but the 27 held atoms of the slab's 88 (Si₇₂H₁₆), in a periodic cell of 11.53 by 11.53 Å at 120° (1.15 nm²) that is 32.5 Å high.", "dft": "Plane-wave PAW DFT in our DFT code, with a cutoff of 510 eV (around which the plane waves fade out), a 2×2 mesh of k-points shifted from Γ by 0.5 and 0.5 of a step, Gaussian smearing of 0.02 eV and a dipole correction. Each gas is one molecule in a box, at the same cutoff. Structures were converged on r²SCAN+rVV10's own forces, to 0.03 eV/Å unless a doubt says otherwise, by our optimiser, in which a learned potential only chooses the next point. Each energy is then a single point with a search for lower electronic states, magnetic ones included. The values in HSE06-D3(BJ), rev-vdW-DF2 and RPBE are such single points on r²SCAN+rVV10's structures, and not those methods' own minima or saddles. RPBE has no dispersion term, so can put a state that dispersion binds, as it does a large adsorbed molecule, far too high.", "search": "Paths were searched with the potential PET-MAD (PET-MAD-S 1.6, learned from r²SCAN without spin), with D3(BJ) added. From 2 choices of reacting atoms it relaxed 112 poses with the bonds half made, tried to climb from 16 of them to saddles, and drove the bonds from 10 other starts, and found 19 paths, repeats included. 4 of the lowest paths were then tried in DFT. The record gives one that runs downhill from the gas if there is one, and otherwise the lowest, preferring those without side reactions. Each saddle has a negative curvature in DFT, and was followed down on both sides. A lower path, or another reaction altogether, may exist. Any barrier between the gas and the path's start wasn't searched for in DFT.", "zero_point_terms": "They are harmonic, from the vibrations of 11 atoms at and around the reacting bonds, with all the others held. Each is for r²SCAN+rVV10's own states, and needn't suit a method whose value is between others. None is given for a value whose free molecule isn't wholly among those atoms."}, "known_errors": ["This sort of step missed our check against measurements. Against 3 measured activation energies of hydrides' and HCl's sticking on Si(001) and Ge(001), with zero-point terms added and the lowest of our mechanisms for each, r²SCAN+rVV10 was off by 0.33 eV on average (98% of their mean size), and too low in each. On the same structures the error was 0.26 eV (77%) in HSE06-D3(BJ), 0.21 eV (62%) in rev-vdW-DF2, 0.19 eV (57%) in RPBE. An apparent activation energy of sticking is only a rough measure of the saddle's energy from the gas.", "In 94 random steps of this kind, a second search with two to four times the tries found a path more than 0.1 eV lower, or one with no barrier, in 6, where barriers averaged 1.0 eV. Six slower ones hadn't ended, and neither search can find a mechanism that wasn't among its routes.", "On our structures, mostly of non-metals, VASP's single points repeated 133 of r²SCAN+rVV10's barriers to 0.008 eV on average (1% of their mean size), and 159 reaction energies to 0.012 eV (1%). A finer k-mesh moved such values by under 0.01 eV on average (under 1%), and by 0.17 eV at most.", "Energies are electronic ones, extrapolated to no smearing, with no zero-point, thermal or entropy terms and no spin–orbit coupling. They hold for this slab and coverage, and the slab's size wasn't varied for this case."], "reacting_bonds": {"site_and_mechanism": "AsHC(CH₃)₃ goes to a surface Si atom and H to the other", "bonds_to_form": ["As89–Si1", "H103–Si5"], "bonds_to_break": ["As89–H103"]}, "outcome": "One saddle was found on the path.", "values": [{"quantity": "barrier", "definition": "The energy of the saddle less that of the path's start.", "eV": {"r²SCAN+rVV10": 0.05, "HSE06-D3(BJ)": 0.06, "rev-vdW-DF2": 0.05, "RPBE": 0.05}, "agreement": "The slab's 3 methods with dispersion span 0.01 eV.", "zero_point_term_to_add_eV": {"r²SCAN+rVV10": -0.07}}, {"quantity": "saddle's energy from the gas", "definition": "The energy of the saddle less that of the reactants apart. It's negative where the saddle lies below the gas's level.", "eV": {"r²SCAN+rVV10": -1.13, "HSE06-D3(BJ)": -1.4, "rev-vdW-DF2": -1.22, "RPBE": -0.38}, "agreement": "The slab's 3 methods with dispersion agree on the sign, and span 0.27 eV, or 24% of r²SCAN+rVV10's value. RPBE, without dispersion, has the same sign as r²SCAN+rVV10."}, {"quantity": "reverse barrier", "definition": "The energy of the saddle less that of the path's end.", "eV": {"r²SCAN+rVV10": 1.59, "HSE06-D3(BJ)": 1.51, "rev-vdW-DF2": 1.5, "RPBE": 1.45}, "agreement": "The slab's 3 methods with dispersion span 0.09 eV, or 6% of r²SCAN+rVV10's value.", "zero_point_term_to_add_eV": {"r²SCAN+rVV10": -0.07}}, {"quantity": "adsorption energy", "definition": "The energy of the path's start less that of the reactants apart. It's negative where the gas binds. In that state Si1–As89 formed already, though none of the step's bonds has parted. Only places near the reacting sites were searched.", "eV": {"r²SCAN+rVV10": -1.18, "HSE06-D3(BJ)": -1.46, "rev-vdW-DF2": -1.27, "RPBE": -0.43}, "agreement": "The slab's 3 methods with dispersion agree on the sign, and span 0.28 eV, or 24% of r²SCAN+rVV10's value. RPBE, without dispersion, has the same sign as r²SCAN+rVV10."}, {"quantity": "reaction energy", "definition": "The energy of the path's end less that of the reactants apart. It's negative where the step releases energy. The product is the minimum in which this path ends, and may not be the lowest.", "eV": {"r²SCAN+rVV10": -2.72, "HSE06-D3(BJ)": -2.9, "rev-vdW-DF2": -2.72, "RPBE": -1.83}, "agreement": "The slab's 3 methods with dispersion agree on the sign, and span 0.18 eV, or 7% of r²SCAN+rVV10's value. RPBE, without dispersion, has the same sign as r²SCAN+rVV10."}], "rate_constants": {"about": "log₁₀ of rates in s⁻¹ over one saddle at one site, by harmonic transition-state theory. Each takes its method's energies, and r²SCAN+rVV10's quantum vibrations of the atoms that the zero-point terms cover, with those under 50 cm⁻¹ raised to that. The spread is that of the methods with dispersion. It isn't the whole error, since tunnelling, other paths, anharmonic motion and the other atoms' entropy are left out. None is given where a barrier is too low for the theory, or from a molecule that the method binds by under 3kT. They haven't been checked against measurements, and aren't rates of growth or etching.", "tables": [{"of": "Backwards from the path's end over the saddle.", "rates": [{"celsius": 400, "log10_per_second": {"r²SCAN+rVV10": 1.4, "HSE06-D3(BJ)": 2.0, "rev-vdW-DF2": 2.0, "RPBE": 2.4}, "spread_in_decades": 0.6}, {"celsius": 600, "log10_per_second": {"r²SCAN+rVV10": 4.1, "HSE06-D3(BJ)": 4.5, "rev-vdW-DF2": 4.6, "RPBE": 4.8}, "spread_in_decades": 0.5}, {"celsius": 800, "log10_per_second": {"r²SCAN+rVV10": 5.7, "HSE06-D3(BJ)": 6.1, "rev-vdW-DF2": 6.1, "RPBE": 6.4}, "spread_in_decades": 0.4}, {"celsius": 1000, "log10_per_second": {"r²SCAN+rVV10": 6.9, "HSE06-D3(BJ)": 7.2, "rev-vdW-DF2": 7.2, "RPBE": 7.4}, "spread_in_decades": 0.3}]}]}, "notes": ["In the potential, 1 of the 19 paths that were found reached the product with no saddle."], "states": {"about": "All of these are r²SCAN+rVV10's, unless a key names another method. An atom's number is its place in the cell, and a bonded neighbour is any atom within about 1.3 times the sum of the covalent radii, which at a saddle can be a mere contact. Energies count from the surface before the step, with any arriving gas far away. An imaginary wavenumber is from DFT's curvature along a direction that the optimiser's model gave, so its size is a lower limit. Stiff vibrations are the harmonic ones above 1300 cm⁻¹, of the atoms around the reacting bonds alone. Bader's charges are left out where their basins were doubtful, and on a slab with covalent bonds between like atoms, where their signs can mislead. Löwdin's are on another scale, and are too positive by the electrons that their orbitals miss, as their mean shows. Atoms' moments are Hirshfeld's. A slab's gap and edges are those of the whole thin slab at its k-points, surface states and underside included, so they aren't the material's own. Those points omit Γ, so they can overstate even the slab's gap, and serve only to compare states. Where a molecule has no bound empty level, its LUMO is a state of its box. The dipole is the whole cell's, and is positive where its positive end is on top.", "in_order": [{"state": "the surface before the step", "is": "a minimum", "bonded_neighbours_Å": {"Si1": "Si10 2.33, Si14 2.33, Si13 2.33", "Si5": "Si18 2.33, Si14 2.33, Si17 2.33"}, "loewdin_charges_e": {"Si1": 0.03, "Si5": 0.03, "mean of all atoms": 0.04}, "moments_muB": {"cell": 0.0, "Si1": 0.58, "Si5": -0.58}, "gap_eV": {"r²SCAN+rVV10": 1.05, "HSE06-D3(BJ)": 1.42}, "band_edges_from_the_vacuum_eV": {"r²SCAN+rVV10": {"highest_filled": -5.02, "lowest_empty": -3.98}, "HSE06-D3(BJ)": {"highest_filled": -5.24, "lowest_empty": -3.82}}, "dipole_e_Å": -0.02}, {"state": "the arriving gas", "is": "a molecule of AsC₄H₁₁", "lengths_Å": {"As89–H103": 1.52}, "stiff_vibrations_per_cm": [2159, 2173], "bonded_neighbours_Å": {"As89": "H104 1.52, H103 1.52, C90 2.01", "H103": "As89 1.52"}, "loewdin_charges_e": {"As89": 0.2, "H103": 0.0, "mean of all atoms": 0.03}, "homo_lumo_gap_eV": {"r²SCAN+rVV10": 5.76, "HSE06-D3(BJ)": 5.99}}, {"state": "the path's start", "is": "a minimum", "energy_eV": -1.18, "lengths_Å": {"As89–Si1": 2.41, "H103–Si5": 2.9, "As89–H103": 1.51}, "stiff_vibrations_per_cm": [2130, 2246], "bonded_neighbours_Å": {"Si1": "Si13 2.35, Si10 2.35, Si14 2.37, As89 2.41", "Si5": "Si17 2.37, Si18 2.37, Si14 2.37", "As89": "H104 1.50, H103 1.51, C90 1.99, Si1 2.41", "H103": "As89 1.51"}, "loewdin_charges_e": {"Si1": 0.11, "Si5": -0.28, "As89": 0.52, "H103": 0.05, "mean of all atoms": 0.04}, "gap_eV": {"r²SCAN+rVV10": 1.19, "HSE06-D3(BJ)": 1.58}, "dipole_e_Å": 0.78}, {"state": "the saddle", "is": "a saddle", "energy_eV": -1.13, "lengths_Å": {"As89–Si1": 2.38, "H103–Si5": 2.21, "As89–H103": 1.63}, "angles_deg": {"H103–As89–Si1": 99, "As89–H103–Si5": 140}, "imaginary_wavenumber_per_cm": 226, "stiff_vibrations_per_cm": [1303, 2235], "bonded_neighbours_Å": {"Si1": "Si13 2.35, Si10 2.35, Si14 2.37, As89 2.38", "Si5": "Si17 2.37, Si14 2.37, Si18 2.37", "As89": "H104 1.50, H103 1.63, C90 2.00, Si1 2.38", "H103": "As89 1.63"}, "loewdin_charges_e": {"Si1": 0.1, "Si5": -0.23, "As89": 0.44, "H103": 0.04, "mean of all atoms": 0.04}, "gap_eV": {"r²SCAN+rVV10": 1.24, "HSE06-D3(BJ)": 1.62}, "dipole_e_Å": 0.69}, {"state": "the path's end", "is": "a minimum", "energy_eV": -2.72, "lengths_Å": {"As89–Si1": 2.4, "H103–Si5": 1.49, "As89–H103": 3.38}, "stiff_vibrations_per_cm": [2143, 2161], "bonded_neighbours_Å": {"Si1": "Si14 2.35, Si13 2.36, Si10 2.36, As89 2.40", "Si5": "H103 1.49, Si18 2.34, Si17 2.35, Si14 2.35", "As89": "H104 1.52, C90 2.02, Si1 2.40", "H103": "Si5 1.49"}, "loewdin_charges_e": {"Si1": 0.09, "Si5": 0.15, "As89": 0.13, "H103": -0.04, "mean of all atoms": 0.04}, "gap_eV": {"r²SCAN+rVV10": 1.26, "HSE06-D3(BJ)": 1.67}, "dipole_e_Å": 0.21}]}, "structures": {"about": "Positions in Å of the reacting groups and the atoms that hold them, with the vacuum along +z. The slab is periodic in its plane, so two bonded atoms may be printed a cell apart. The minima and saddles are r²SCAN+rVV10's.", "the path's start": "Si1 0.03 2.23 17.46; Si5 1.92 5.55 18.04; Si10 -0.01 -0.05 16.89; Si13 -1.95 3.36 16.92; Si14 1.96 3.48 16.89; Si17 0.11 6.61 16.93; Si18 3.75 6.58 16.94; As89 0.44 2.32 19.84; C90 -0.81 2.26 21.39; C91 0.06 2.30 22.64; H92 -0.60 2.29 23.52; H93 0.72 1.44 22.71; H94 0.66 3.21 22.69; C95 -1.72 3.48 21.30; H96 -2.40 3.47 22.16; H97 -1.15 4.41 21.33; H98 -2.33 3.47 20.40; C99 -1.61 0.97 21.30; H100 -2.28 0.91 22.16; H101 -2.22 0.93 20.40; H102 -0.96 0.09 21.32; H103 1.24 3.58 20.06; H104 1.43 1.25 20.18", "the saddle": "Si1 0.02 2.24 17.50; Si5 1.91 5.51 18.00; Si10 -0.01 -0.04 16.92; Si13 -1.95 3.36 16.90; Si14 1.95 3.44 16.84; Si17 0.09 6.61 16.93; Si18 3.75 6.58 16.96; As89 0.48 2.73 19.79; C90 -0.73 2.47 21.36; C91 0.14 2.57 22.60; H92 -0.49 2.46 23.49; H93 0.90 1.78 22.63; H94 0.65 3.54 22.67; C95 -1.78 3.57 21.34; H96 -2.45 3.44 22.20; H97 -1.33 4.56 21.41; H98 -2.39 3.53 20.44; C99 -1.37 1.09 21.23; H100 -2.00 0.91 22.10; H101 -2.00 1.02 20.34; H102 -0.62 0.30 21.18; H103 1.15 4.20 19.60; H104 1.64 1.85 20.16", "the path's end": "Si1 0.01 2.23 17.76; Si5 1.93 5.55 17.64; Si10 -0.01 0.01 16.96; Si13 -1.91 3.33 16.96; Si14 1.91 3.32 16.88; Si17 0.00 6.66 16.89; Si18 3.84 6.64 16.85; As89 0.62 2.63 20.05; C90 -0.90 2.14 21.28; C91 -0.25 1.99 22.65; H92 -1.03 1.80 23.40; H93 0.45 1.15 22.68; H94 0.29 2.89 22.95; C95 -1.87 3.32 21.28; H96 -2.68 3.13 21.99; H97 -1.37 4.25 21.57; H98 -2.32 3.47 20.30; C99 -1.60 0.86 20.88; H100 -2.39 0.62 21.59; H101 -2.06 0.95 19.89; H102 -0.91 0.02 20.85; H103 1.96 5.59 19.13; H104 1.33 1.28 20.13"}, "run_times": ["relaxations with the learned potential PET-MAD and D3(BJ) (88 atoms): 55 s on 8 vCPUs (AMD EPYC).", "r²SCAN+rVV10 relaxation in our DFT code, with the learned potential PET-MAD choosing the steps, 6 runs (88 to 104 atoms): 64 to 252 s each on 16 vCPUs (AMD EPYC, Intel Xeon).", "r²SCAN+rVV10 single point in our DFT code, with a search for lower electronic states, 9 runs (88 to 104 atoms): 86 to 241 s each on 16 vCPUs (AMD EPYC, Intel Xeon).", "search for the step's paths with the learned potential PET-MAD and D3(BJ) (104 atoms): 2,411 s on 16 vCPUs (Intel Xeon).", "r²SCAN+rVV10 relaxation of a molecule in our DFT code, with the learned potential PET-MAD choosing the steps (16 atoms): 36 s on 8 vCPUs (AMD EPYC).", "r²SCAN+rVV10 single point of a molecule in our DFT code, with a search for lower electronic states (16 atoms): 24 s on 8 vCPUs (AMD EPYC).", "r²SCAN+rVV10 search for saddles and their ends in our DFT code, with the learned potential PET-MAD choosing the steps (104 atoms): 8,266 s on 16 vCPUs (Intel Xeon).", "rev-vdW-DF2 single point of a molecule in our DFT code, with a search for lower electronic states (16 atoms): 18 s on 8 vCPUs (AMD EPYC).", "RPBE single point of a molecule in our DFT code, with a search for lower electronic states (16 atoms): 15 s on 8 vCPUs (AMD EPYC).", "HSE06-D3(BJ) single point of a molecule in our DFT code, with a search for lower electronic states (16 atoms): 27 s on 8 vCPUs (AMD EPYC).", "rev-vdW-DF2 single point in our DFT code, with a search for lower electronic states (88 atoms): 207 s on 16 vCPUs (Intel Xeon).", "RPBE single point in our DFT code, with a search for lower electronic states (88 atoms): 154 s on 16 vCPUs (Intel Xeon).", "HSE06-D3(BJ) single point in our DFT code, with a search for lower electronic states (88 atoms): 18 s on one H100.", "rev-vdW-DF2 single points on 3 structures in our DFT code, with a search for lower electronic states (104 atoms): 217 s on 16 vCPUs (Intel Xeon).", "RPBE single points on 3 structures in our DFT code, with a search for lower electronic states (104 atoms): 138 s on 16 vCPUs (AMD EPYC).", "HSE06-D3(BJ) single points on 3 structures in our DFT code, with a search for lower electronic states (104 atoms): 51 s on one H100.", "r²SCAN+rVV10 force constants by finite differences in our DFT code, 4 runs (88 to 104 atoms): 653 to 2,681 s each on 16 vCPUs (AMD EPYC, Intel Xeon).", "r²SCAN+rVV10 force constants by finite differences in our DFT code (16 atoms): 74 s on 8 vCPUs (AMD EPYC)."]}